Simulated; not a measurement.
{"formula": "B4C", "space_group": "Cm", "property": "large polarons", "method": {"name": "r²SCAN, by Fröhlich's model and Feynman's solution of it, from the band masses, the Born charges and the vibrations at Γ", "program": "dft", "known_error": "In our tests on six simple semiconductors and halides, the electrons' coupling lay within 20% of the value that follows from measurements in five (listed by Devreese, arXiv:cond-mat/0004497) and was half of it in CuCl (whose measured phonon we took from memory), and holes, edges of d or f bands and compounds of Pb, Bi or Po weren't tested."}, "notes": ["Masses are in electron masses, at the polar phonons' energy from each band edge, and α is the Fröhlich coupling. The model leaves out short-range forces, which can trap a carrier whatever its α.", "Here k is in the reciprocal vectors of the cell that is given.", "The remaining notes are on the crystal's structure and ground state.", "The gap in r²SCAN is typically 20 to 30% too narrow, by our tests."], "caution": "Some of these results are doubtful; see the notes after them.", "values": {"electron_frohlich_coupling": null, "electron_polaron_binding_meV": null, "electron_polaron_mass_m_e": null, "hole_frohlich_coupling": 0.201, "hole_polaron_binding_meV": 18, "hole_polaron_mass_m_e": 0.59, "mean_longitudinal_polar_phonon_meV": 88}, "structure": {"cell": {"a": 8.753, "b": 5.594, "c": 5.045, "beta": 118.8}, "sites": [["B", "2a", 0, 0, 0], ["B", "2a", 0.1852, 0, 0.6568], ["B", "2a", 0.3834, 0, 0.6312], ["B", "2a", 0.6939, 0, 0.8083], ["B", "4b", 0.0249, 0.1625, 0.324], ["B", "4b", 0.1327, 0.2568, 0.1185], ["B", "4b", 0.2509, 0.2543, 0.5141], ["B", "4b", 0.3566, 0.161, 0.304], ["C", "2a", 0.1965, 0, 0.9944], ["C", "2a", 0.5729, 0, 0.9232], ["C", "2a", 0.8177, 0, 0.701]], "relaxed_in": "r²SCAN", "starting_structure": "a calculated one from the Alexandria database"}, "ground_state": {"method": "r²SCAN", "program": "dft", "energy_above_hull_meV_per_atom": 0, "magnetic_order": "none"}, "notes_on_the_results": {"notes": ["ε∞ is 6.77 and ε₀ is 7.82, and 1/ε∞ − 1/ε₀, as a mean over directions, is 0.0196. The longitudinal polar modes that screen most lie between 50 and 142 meV.", "Electrons, at the zone-boundary point k = (0, 0, 0.5): the conductivity mass is 0.80, and α uses ⟨√m⟩² = 1.0. Summed over the polar modes, α is 0.24, and with a mean phonon of 90 meV the length √(ħ/2mω) is 6.5 Å. The polaron is bound by 21.8 meV, and its mass is 0.85. With the band's anisotropy, the coupling is taken to add to the polaron's mass as α = 0.34 would in a round band. By direction and band, the masses run from about 0.35 to 2.2 or more, so one mass stands for them only roughly. None of these numbers for the electrons counts as a value, since in r²SCAN another valley, or a flat stretch of the band, lies within 0.05 eV of their edge, and the model leaves that out.", "Holes, at the zone-boundary point k = (1, 0, 0): the conductivity mass is 0.57, and α uses ⟨√m⟩² = 0.61. Summed over the polar modes, α is 0.20, and with a mean phonon of 88 meV the length √(ħ/2mω) is 8.4 Å. The polaron is bound by 17.7 meV, and its mass is 0.59. By direction and band, the masses run from about 0.36 to 1.2 or more, so one mass stands for them only roughly."]}, "run_times": {"this_property": ["r²SCAN DFPT Γ-point phonons, permittivity and Born charges with their ground state (15 atoms, 80 k-points, 96-point k-mesh for the field's response in a reduced basis): 5.4 min on 16 vCPUs (AMD EPYC).", "r²SCAN single point with band energies, 5 runs (15 atoms, 80 k-points): from 4 s (bands at 8 k-points) to 15 s (bands at 105 k-points) on 4 vCPUs (AMD EPYC), summing to 40 s.", "Together these used 89 vCPU-minutes."]}}